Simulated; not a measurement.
{"material": "amorphous Mg₀.₅Ti₀.₅O₁.₂₉N₀.₁₄ on SiGe₃", "family": "amorphous insulators on silicon, germanium and other cubic channels", "design": {"channel": "SiGe3", "host": "Mg", "guest": "Ti", "share": 0.5, "nitrogen": 0.1}, "what": "one periodic stack of amorphous Mg₀.₅Ti₀.₅O₁.₂₉N₀.₁₄ and SiGe₃(001), with two interfaces", "formula": "Mg29Ti29Ge64N10O88Si24", "method": "A stack is periodic, with two abrupt interfaces on SiGe₃(001), and has no native oxide, interlayer, hydrogen or fixed charge. The insulator has just enough extra anions to take the electrons of the faces' cut bonds. The channel is an unstrained, ordered cell of eight atoms, and not a random alloy. The insulator was melted and quenched between the faces by the learned potential PET-MAD, with every mass set to 25 u, under restraints that keep the channel whole, its back bonds free of anions, the anions apart and the film unpolarised. Then r²SCAN relaxed it for up to about eight steps at one k-point, with the channel's inner planes held, and lined up the two sides by the potentials at their atoms. The insulator's edges are medians over 6 cells of the glass alone, which PET-MAD quenched and r²SCAN relaxed. They are from PBE0 with 1/ε∞ of exact exchange, in one snapshot of PET-MAD's zero-point and 300 K vibrations. The channel's edges are HSE06's at r²SCAN's lattice, with the valence edge raised as spin–orbit coupling raises r²SCAN's. The code is our DFT code, but for the channel's lattice and spin–orbit shift and the glass's ε∞, which are VASP's.", "check_against_measurements": {"summary": "This method failed its check, against internal photoemission from one group on 12 channels and photoemission from seven groups on silicon. Between channels, a change in the insulator's conduction edge over the channel's valence edge was 0.68 eV off (root mean square), where 0.5 was allowed and predicting no change gives 0.70. A change of insulator was 0.69 eV off for electrons, against 0.64, and 0.87 for holes, against 0.92. Without silica, both were about twice as far off as predicting no change. Against internal photoemission, the conduction edges of insulators other than silica lay 0.5 eV too low on silicon, on average, and 0.5 eV too high on germanium. Barriers for holes were 0.7 eV too high on average, and Al₂O₃'s and HfO₂'s on silicon 0.9 to 2.3 eV too high. Nine of the alloy channels weren't compared, SiGe among them. The channel's gap, which the barrier for electrons subtracts, is unchecked, as are the density, the permittivity and the bonds.", "properties": {}}, "caveats": ["The potential feels no long-range field, and it sets where the ions near the interface end up, and so the interface's dipole. Melting eight pairs again in r²SCAN moved their mean barriers by up to 0.7 eV, and the standard errors leave that out.", "A stack has a gap if r²SCAN gives it over 0.3 eV at its one k-point. The others are averaged in, and the mean is unsound if they are the majority.", "By our own rule, a cell is partly crystallised if its cations' strongest Bragg peak is over half a perfect crystal's. Glassy ones have 0.15 to 0.4 of it, and some lie between.", "The hybrid's gaps of these glasses can miss those of real films by about 2 eV either way. Silica's is 9.9 eV against a measured 8.9 (Afanas'ev and Stesmans, 2000)."], "this_stack": {"electron_barrier_ev": 1.872, "hole_barrier_ev": 2.065, "r2scan_gap_at_one_k_point_ev": 0.368}, "mean_of_all_stacks": {"electron_barrier_ev": 1.401, "hole_barrier_ev": 2.536, "percent_with_a_gap": 100.0}, "partly_crystallised": false, "strongest_bragg_peak_of_the_cations": 0.167, "mean_atom_of_the_channel_faces": {"bonds_to_insulator_anions": 1.938, "bonds_to_insulator_cations": 0.312, "bonds_along_the_face": 0.0, "share_with_under_four_bonds": 0.062}, "largest_force_left_ev_angstrom": 0.083, "quench_ps": 13.8, "structure_from_learned_potential": {"lattice_angstrom": [[11.229, 0.0, 0.0], [0.0, 11.229, 0.0], [0.0, 0.0, 31.752]], "sites_fractional": [["Ge", 0.0066, 0.0102, 0.4502], ["Ge", 0.219, 0.2453, 0.4398], ["Ge", 0.0181, 0.5253, 0.4383], ["Ge", 0.2347, 0.7409, 0.4399], ["Ge", 0.5205, 0.0143, 0.4432], ["Ge", 0.7562, 0.2185, 0.4478], ["Ge", 0.5194, 0.5179, 0.4375], ["Ge", 0.709, 0.7413, 0.4489], ["Ge", 0.3727, 0.1276, 0.4014], ["Ge", 0.3713, 0.623, 0.3957], ["Ge", 0.879, 0.1106, 0.3967], ["Ge", 0.864, 0.6371, 0.401], ["Si", 0.1237, 0.385, 0.3925], ["Si", 0.1246, 0.8887, 0.3989], ["Si", 0.6399, 0.3693, 0.4019], ["Si", 0.6235, 0.8765, 0.3965], ["Si", 0.2524, 0.0009, 0.3551], ["Si", 0.2513, 0.5007, 0.3517], ["Si", 0.7479, 0.9964, 0.3536], ["Si", 0.7522, 0.4989, 0.3564], ["Ge", 0.997, 0.2506, 0.3539], ["Ge", 1.0, 0.7567, 0.3562], ["Ge", 0.5043, 0.2546, 0.3569], ["Ge", 0.4989, 0.7517, 0.3538], ["Ge", 0.1264, 0.1236, 0.3094], ["Ge", 0.3736, 0.3764, 0.3094], ["Ge", 0.1264, 0.6236, 0.3094], ["Ge", 0.3736, 0.8764, 0.3094], ["Ge", 0.6264, 0.1236, 0.3094], ["Ge", 0.8736, 0.3764, 0.3094], ["Ge", 0.6264, 0.6236, 0.3094], ["Ge", 0.8736, 0.8764, 0.3094], ["Ge", 0.0014, 0.9986, 0.2643], ["Ge", 0.2486, 0.2514, 0.2643], ["Ge", 0.0014, 0.4986, 0.2643], ["Ge", 0.2486, 0.7514, 0.2643], ["Ge", 0.5014, 0.9986, 0.2643], ["Ge", 0.7486, 0.2514, 0.2643], ["Ge", 0.5014, 0.4986, 0.2643], ["Ge", 0.7486, 0.7514, 0.2643], ["Ge", 0.3736, 0.1236, 0.22], ["Ge", 0.3736, 0.6236, 0.22], ["Ge", 0.8736, 0.1236, 0.22], ["Ge", 0.8736, 0.6236, 0.22], ["Si", 0.1264, 0.3764, 0.22], ["Si", 0.1264, 0.8764, 0.22], ["Si", 0.6264, 0.3764, 0.22], ["Si", 0.6264, 0.8764, 0.22], ["Si", 0.2486, 0.9986, 0.1768], ["Si", 0.2486, 0.4986, 0.1768], ["Si", 0.7486, 0.9986, 0.1768], ["Si", 0.7486, 0.4986, 0.1768], ["Ge", 0.0014, 0.2514, 0.1768], ["Ge", 0.0014, 0.7514, 0.1768], ["Ge", 0.5014, 0.2514, 0.1768], ["Ge", 0.5014, 0.7514, 0.1768], ["Ge", 0.1264, 0.1236, 0.1326], ["Ge", 0.3736, 0.3764, 0.1326], ["Ge", 0.1264, 0.6236, 0.1326], ["Ge", 0.3736, 0.8764, 0.1326], ["Ge", 0.6264, 0.1236, 0.1326], ["Ge", 0.8736, 0.3764, 0.1326], ["Ge", 0.6264, 0.6236, 0.1326], ["Ge", 0.8736, 0.8764, 0.1326], ["Ge", 0.9968, 0.9996, 0.0838], ["Ge", 0.2476, 0.2499, 0.086], ["Ge", 0.9957, 0.5029, 0.0901], ["Ge", 0.2437, 0.7564, 0.09], ["Ge", 0.5024, 0.9965, 0.0843], ["Ge", 0.7495, 0.253, 0.0841], ["Ge", 0.5056, 0.4969, 0.0853], ["Ge", 0.7483, 0.7517, 0.0819], ["Ge", 0.3656, 0.1154, 0.0397], ["Ge", 0.3658, 0.6274, 0.0495], ["Ge", 0.8696, 0.124, 0.0367], ["Ge", 0.8743, 0.609, 0.0399], ["Si", 0.1183, 0.3836, 0.048], ["Si", 0.1252, 0.8692, 0.0418], ["Si", 0.6347, 0.3826, 0.0362], ["Si", 0.6251, 0.879, 0.0343], ["Si", 0.2648, 0.9608, 0.9966], ["Si", 0.2329, 0.5159, 0.008], ["Si", 0.7191, 0.0353, 0.9888], ["Si", 0.7891, 0.4719, 0.9875], ["Ge", 0.9969, 0.2734, 0.9985], ["Ge", 0.0272, 0.7149, 0.998], ["Ge", 0.5046, 0.24, 0.998], ["Ge", 0.4692, 0.7506, 0.999], ["O", 0.9383, 0.2234, 0.881], ["Ti", 0.7339, 0.6454, 0.6699], ["O", 0.8749, 0.7131, 0.6729], ["O", 0.4913, 0.6916, 0.8508], ["Ti", 0.3199, 0.6791, 0.8412], ["Mg", 0.6302, 0.6435, 0.9201], ["O", 0.648, 0.1012, 0.4633], ["O", 0.4272, 0.503, 0.5636], ["O", 0.004, 0.5168, 0.9135], ["Ti", 0.8416, 0.1302, 0.5845], ["O", 0.6345, 0.5685, 0.7948], ["Ti", 0.2841, 0.912, 0.9085], ["O", 0.036, 0.8159, 0.5296], ["O", 0.6916, 0.8471, 0.7319], ["O", 0.1151, 0.6388, 0.6281], ["Mg", 0.561, 0.8859, 0.6909], ["N", 0.0943, 0.2708, 0.9511], ["Mg", 0.8705, 0.873, 0.9227], ["Mg", 0.876, 0.7349, 0.5338], ["Ti", 0.1908, 0.4166, 0.7526], ["O", 0.9359, 0.1624, 0.6416], ["Mg", 0.807, 0.0876, 0.8828], ["N", 0.9989, 0.3996, 0.6428], ["O", 0.2037, 0.998, 0.952], ["Ti", 0.8301, 0.0835, 0.676], ["O", 0.2848, 0.4568, 0.902], ["Mg", 0.2055, 0.1507, 0.7589], ["N", 0.7555, 0.3921, 0.7464], ["O", 0.3607, 0.8607, 0.9769], ["O", 0.9689, 0.064, 0.5571], ["Mg", 0.157, 0.6025, 0.9108], ["Mg", 0.5948, 0.0745, 0.6058], ["Ti", 0.4659, 0.1716, 0.6844], ["O", 0.4539, 0.4604, 0.4844], ["O", 0.1974, 0.9878, 0.8627], ["O", 0.6108, 0.1504, 0.7812], ["Mg", 0.5338, 0.1459, 0.9126], ["Mg", 0.6228, 0.8312, 0.8528], ["N", 0.2859, 0.7934, 0.8016], ["O", 0.7375, 0.7593, 0.8066], ["O", 0.4789, 0.1895, 0.8491], ["O", 0.6783, 0.198, 0.8857], ["O", 0.841, 0.2546, 0.4918], ["O", 0.4028, 0.8672, 0.722], ["Mg", 0.8481, 0.4023, 0.5328], ["Ti", 0.9856, 0.355, 0.919], ["O", 0.1768, 0.1737, 0.634], ["O", 0.2864, 0.7412, 0.5776], ["O", 0.2536, 0.2294, 0.8759], ["Mg", 0.4496, 0.24, 0.7791], ["O", 0.1754, 0.5775, 0.8424], ["Ti", 0.3323, 0.6863, 0.7093], ["O", 0.7018, 0.6163, 0.7249], ["O", 0.2202, 0.3153, 0.489], ["O", 0.1533, 0.6134, 0.9791], ["O", 0.2863, 0.7783, 0.4899], ["O", 0.3007, 0.9287, 0.6392], ["N", 0.8772, 0.3599, 0.9697], ["Ti", 0.6906, 0.2495, 0.7329], ["Mg", 0.8813, 0.6395, 0.9078], ["O", 0.6948, 0.4812, 0.5321], ["Ti", 0.0786, 0.2457, 0.666], ["O", 0.7984, 0.7808, 0.5864], ["Ti", 0.8365, 0.3608, 0.6411], ["Ti", 0.9531, 0.3083, 0.8208], ["O", 0.8105, 0.2353, 0.8139], ["Mg", 0.033, 0.2859, 0.4978], ["O", 0.2675, 0.7461, 0.8938], ["O", 0.951, 0.5898, 0.5673], ["O", 0.5622, 0.4954, 0.8931], ["O", 0.5388, 0.8735, 0.7945], ["Ti", 0.0631, 0.4779, 0.5856], ["O", 0.1967, 0.537, 0.548], ["O", 0.0495, 0.3985, 0.7779], ["Ti", 0.7985, 0.523, 0.7775], ["O", 0.0892, 0.1565, 0.4547], ["O", 0.735, 0.9692, 0.8394], ["Ti", 0.2171, 0.7897, 0.6324], ["Mg", 0.9586, 0.7212, 0.618], ["Mg", 0.129, 0.8929, 0.8056], ["O", 0.3462, 0.0648, 0.7958], ["Ti", 0.8717, 0.8524, 0.8325], ["O", 0.0819, 0.3711, 0.8578], ["O", 0.1246, 0.6334, 0.4602], ["O", 0.0516, 0.1661, 0.7188], ["O", 0.5695, 0.6924, 0.5561], ["Mg", 0.8866, 0.7779, 0.7326], ["O", 0.1528, 0.9814, 0.7514], ["O", 0.9221, 0.6225, 0.7642], ["O", 0.333, 0.1215, 0.7119], ["O", 0.3185, 0.4325, 0.9805], ["O", 0.2314, 0.4455, 0.6178], ["O", 0.7502, 0.5025, 0.6441], ["O", 0.8081, 0.0981, 0.7373], ["Mg", 0.1651, 0.6951, 0.5262], ["Ti", 0.0557, 0.0971, 0.8669], ["N", 0.6019, 0.6316, 0.4666], ["O", 0.4899, 0.9499, 0.4921], ["N", 0.4153, 0.9968, 0.8952], ["O", 0.5588, 0.9244, 0.5746], ["Ti", 0.6387, 0.7913, 0.5923], ["O", 0.4941, 0.6503, 0.9571], ["O", 0.204, 0.7856, 0.693], ["O", 0.0208, 0.3559, 0.5538], ["Mg", 0.6547, 0.9722, 0.5176], ["O", 0.8114, 0.2986, 0.5881], ["Mg", 0.5742, 0.4797, 0.7388], ["O", 0.5652, 0.3674, 0.8136], ["Ti", 0.387, 0.9067, 0.7785], ["O", 0.2794, 0.3114, 0.7862], ["Mg", 0.6984, 0.9946, 0.7765], ["O", 0.7113, 0.0992, 0.5548], ["O", 0.9531, 0.7216, 0.8546], ["O", 0.3718, 0.5097, 0.8243], ["O", 0.5807, 0.0576, 0.6883], ["O", 0.3483, 0.6493, 0.6531], ["O", 0.6153, 0.757, 0.6496], ["N", 0.9477, 0.8933, 0.7829], ["O", 0.0731, 0.8665, 0.6124], ["O", 0.2307, 0.5649, 0.728], ["O", 0.756, 0.2455, 0.6765], ["O", 0.4498, 0.2744, 0.9458], ["Mg", 0.0096, 0.5827, 0.82], ["Ti", 0.238, 0.4031, 0.8508], ["Ti", 0.31, 0.5689, 0.596], ["Ti", 0.6479, 0.2359, 0.8313], ["O", 0.4774, 0.6482, 0.7378], ["O", 0.9722, 0.7554, 0.9481], ["Ti", 0.0815, 0.9437, 0.5613], ["O", 0.7826, 0.005, 0.9447], ["O", 0.7604, 0.8202, 0.4941], ["O", 0.2369, 0.9893, 0.5548], ["Ti", 0.9842, 0.0253, 0.7443], ["Mg", 0.2556, 0.9602, 0.6989], ["Ti", 0.5625, 0.5527, 0.5255], ["Mg", 0.3134, 0.4302, 0.5197], ["Ti", 0.5297, 0.5192, 0.8388], ["O", 0.9629, 0.4483, 0.4806], ["O", 0.8734, 0.4617, 0.8268], ["Ti", 0.6225, 0.7332, 0.767], ["O", 0.4511, 0.157, 0.6254], ["O", 0.7399, 0.7647, 0.8978], ["O", 0.9353, 0.9556, 0.6961], ["Ti", 0.3454, 0.1047, 0.8546], ["N", 0.5278, 0.3011, 0.7192], ["O", 0.0502, 0.1478, 0.8113], ["O", 0.605, 0.1218, 0.9754], ["Mg", 0.3729, 0.872, 0.5348], ["Mg", 0.2992, 0.0792, 0.6077], ["O", 0.7576, 0.0312, 0.6282], ["Mg", 0.2692, 0.2993, 0.9374], ["O", 0.7581, 0.5607, 0.9492], ["Mg", 0.4376, 0.4802, 0.9374], ["Mg", 0.1467, 0.5092, 0.6693], ["N", 0.9536, 0.9745, 0.8733], ["O", 0.1786, 0.3526, 0.702]]}, "structure_after_r2scan": {"lattice_angstrom": [[11.229, 0.0, 0.0], [0.0, 11.229, 0.0], [0.0, 0.0, 31.752]], "sites_fractional": [["Ge", 0.0072, 0.0098, 0.4544], ["Ge", 0.2203, 0.2445, 0.4412], ["Ge", 0.0195, 0.5237, 0.4406], ["Ge", 0.2316, 0.7419, 0.4413], ["Ge", 0.5227, 0.0142, 0.4433], ["Ge", 0.7589, 0.2153, 0.4487], ["Ge", 0.5208, 0.5211, 0.4394], ["Ge", 0.712, 0.7397, 0.4502], ["Ge", 0.3736, 0.1274, 0.4018], ["Ge", 0.3707, 0.6249, 0.3962], ["Ge", 0.8832, 0.1082, 0.3962], ["Ge", 0.8673, 0.6358, 0.4018], ["Si", 0.1246, 0.3844, 0.3938], ["Si", 0.1202, 0.8902, 0.3988], ["Si", 0.6391, 0.3701, 0.402], ["Si", 0.6252, 0.8753, 0.3972], ["Si", 0.2516, 0.9994, 0.3558], ["Si", 0.2513, 0.5001, 0.3525], ["Si", 0.7488, 0.9966, 0.3539], ["Si", 0.7528, 0.4996, 0.357], ["Ge", 0.9978, 0.2512, 0.3546], ["Ge", 0.0006, 0.7557, 0.3562], ["Ge", 0.5047, 0.2546, 0.3571], ["Ge", 0.4998, 0.752, 0.3543], ["Ge", 0.1264, 0.1236, 0.3094], ["Ge", 0.3736, 0.3764, 0.3094], ["Ge", 0.1264, 0.6236, 0.3094], ["Ge", 0.3736, 0.8764, 0.3094], ["Ge", 0.6264, 0.1236, 0.3094], ["Ge", 0.8736, 0.3764, 0.3094], ["Ge", 0.6264, 0.6236, 0.3094], ["Ge", 0.8736, 0.8764, 0.3094], ["Ge", 0.0014, 0.9986, 0.2643], ["Ge", 0.2486, 0.2514, 0.2643], ["Ge", 0.0014, 0.4986, 0.2643], ["Ge", 0.2486, 0.7514, 0.2643], ["Ge", 0.5014, 0.9986, 0.2643], ["Ge", 0.7486, 0.2514, 0.2643], ["Ge", 0.5014, 0.4986, 0.2643], ["Ge", 0.7486, 0.7514, 0.2643], ["Ge", 0.3736, 0.1236, 0.22], ["Ge", 0.3736, 0.6236, 0.22], ["Ge", 0.8736, 0.1236, 0.22], ["Ge", 0.8736, 0.6236, 0.22], ["Si", 0.1264, 0.3764, 0.22], ["Si", 0.1264, 0.8764, 0.22], ["Si", 0.6264, 0.3764, 0.22], ["Si", 0.6264, 0.8764, 0.22], ["Si", 0.2486, 0.9986, 0.1768], ["Si", 0.2486, 0.4986, 0.1768], ["Si", 0.7486, 0.9986, 0.1768], ["Si", 0.7486, 0.4986, 0.1768], ["Ge", 0.0014, 0.2514, 0.1768], ["Ge", 0.0014, 0.7514, 0.1768], ["Ge", 0.5014, 0.2514, 0.1768], ["Ge", 0.5014, 0.7514, 0.1768], ["Ge", 0.1264, 0.1236, 0.1326], ["Ge", 0.3736, 0.3764, 0.1326], ["Ge", 0.1264, 0.6236, 0.1326], ["Ge", 0.3736, 0.8764, 0.1326], ["Ge", 0.6264, 0.1236, 0.1326], ["Ge", 0.8736, 0.3764, 0.1326], ["Ge", 0.6264, 0.6236, 0.1326], ["Ge", 0.8736, 0.8764, 0.1326], ["Ge", 0.9969, 0.9984, 0.0849], ["Ge", 0.2491, 0.2485, 0.087], ["Ge", 0.9968, 0.5018, 0.0909], ["Ge", 0.2449, 0.755, 0.0909], ["Ge", 0.5026, 0.9958, 0.0848], ["Ge", 0.751, 0.2516, 0.0844], ["Ge", 0.5071, 0.4951, 0.0865], ["Ge", 0.7502, 0.7505, 0.0831], ["Ge", 0.3649, 0.1146, 0.04], ["Ge", 0.3676, 0.6247, 0.0511], ["Ge", 0.8722, 0.1223, 0.0371], ["Ge", 0.8751, 0.6084, 0.0406], ["Si", 0.1206, 0.3819, 0.0496], ["Si", 0.1249, 0.8678, 0.0432], ["Si", 0.6352, 0.382, 0.0366], ["Si", 0.627, 0.8766, 0.0356], ["Si", 0.2653, 0.9573, 0.9987], ["Si", 0.2345, 0.5143, 0.0098], ["Si", 0.7203, 0.0318, 0.9909], ["Si", 0.7902, 0.4701, 0.9894], ["Ge", 0.9994, 0.2735, 0.0011], ["Ge", 0.0291, 0.7138, 0.9996], ["Ge", 0.5066, 0.2376, 0.0], ["Ge", 0.472, 0.7483, 0.0017], ["O", 0.9399, 0.2203, 0.8843], ["Ti", 0.741, 0.6441, 0.6713], ["O", 0.8828, 0.7095, 0.6744], ["O", 0.4931, 0.6894, 0.8532], ["Ti", 0.323, 0.6792, 0.844], ["Mg", 0.6315, 0.6399, 0.9218], ["O", 0.6507, 0.0999, 0.4637], ["O", 0.4298, 0.5011, 0.565], ["O", 0.0066, 0.5159, 0.9179], ["Ti", 0.8452, 0.1266, 0.5856], ["O", 0.6343, 0.5667, 0.7963], ["Ti", 0.279, 0.9143, 0.9086], ["O", 0.044, 0.8198, 0.5316], ["O", 0.7001, 0.8467, 0.7341], ["O", 0.1226, 0.6424, 0.6298], ["Mg", 0.5718, 0.8884, 0.6926], ["N", 0.0976, 0.2709, 0.9537], ["Mg", 0.8706, 0.8693, 0.9238], ["Mg", 0.8846, 0.7415, 0.5354], ["Ti", 0.2013, 0.4167, 0.7534], ["O", 0.9388, 0.1561, 0.6429], ["Mg", 0.8073, 0.0842, 0.8832], ["N", 0.9992, 0.3998, 0.6441], ["O", 0.2017, 0.9922, 0.9544], ["Ti", 0.8288, 0.0828, 0.6775], ["O", 0.2853, 0.4586, 0.9044], ["Mg", 0.2146, 0.1505, 0.757], ["N", 0.7607, 0.3922, 0.7507], ["O", 0.3636, 0.8587, 0.9816], ["O", 0.9775, 0.0672, 0.5593], ["Mg", 0.1566, 0.6047, 0.9123], ["Mg", 0.598, 0.0714, 0.6004], ["Ti", 0.4791, 0.1696, 0.6862], ["O", 0.452, 0.464, 0.4854], ["O", 0.1981, 0.9907, 0.8632], ["O", 0.6184, 0.1508, 0.7839], ["Mg", 0.5345, 0.144, 0.9142], ["Mg", 0.6315, 0.8229, 0.8533], ["N", 0.2928, 0.7952, 0.8042], ["O", 0.7457, 0.7513, 0.8074], ["O", 0.4848, 0.183, 0.8507], ["O", 0.6803, 0.1949, 0.8885], ["O", 0.8473, 0.2457, 0.4923], ["O", 0.4122, 0.866, 0.7234], ["Mg", 0.8467, 0.3896, 0.533], ["Ti", 0.9881, 0.3539, 0.9219], ["O", 0.1828, 0.1744, 0.6356], ["O", 0.2926, 0.7413, 0.5781], ["O", 0.2619, 0.2353, 0.8765], ["Mg", 0.4564, 0.2365, 0.7796], ["O", 0.176, 0.5795, 0.8465], ["Ti", 0.3417, 0.6858, 0.7092], ["O", 0.7075, 0.6148, 0.726], ["O", 0.2228, 0.3146, 0.4906], ["O", 0.1549, 0.6131, 0.9818], ["O", 0.2878, 0.7801, 0.4907], ["O", 0.3112, 0.9283, 0.6408], ["N", 0.8797, 0.3583, 0.9733], ["Ti", 0.6995, 0.2501, 0.7355], ["Mg", 0.883, 0.6355, 0.9084], ["O", 0.6867, 0.4522, 0.5308], ["Ti", 0.0793, 0.2435, 0.6665], ["O", 0.812, 0.7949, 0.588], ["Ti", 0.8389, 0.3605, 0.6416], ["Ti", 0.9576, 0.3094, 0.8243], ["O", 0.8138, 0.2366, 0.8185], ["Mg", 0.0383, 0.2842, 0.4998], ["O", 0.2693, 0.7472, 0.8961], ["O", 0.9567, 0.5971, 0.5693], ["O", 0.5627, 0.493, 0.8947], ["O", 0.5458, 0.8691, 0.7966], ["Ti", 0.0651, 0.4808, 0.5861], ["O", 0.1989, 0.5379, 0.5493], ["O", 0.0682, 0.4086, 0.7845], ["Ti", 0.8017, 0.5273, 0.7797], ["O", 0.0947, 0.1529, 0.4578], ["O", 0.7407, 0.9628, 0.8401], ["Ti", 0.2264, 0.7903, 0.633], ["Mg", 0.9672, 0.7272, 0.6195], ["Mg", 0.1367, 0.8958, 0.8051], ["O", 0.3518, 0.061, 0.7971], ["Ti", 0.8789, 0.8496, 0.8329], ["O", 0.0813, 0.3694, 0.8631], ["O", 0.1242, 0.6336, 0.4624], ["O", 0.0573, 0.1646, 0.7195], ["O", 0.603, 0.6727, 0.5612], ["Mg", 0.8933, 0.7783, 0.7335], ["O", 0.1587, 0.9828, 0.7516], ["O", 0.9279, 0.622, 0.7646], ["O", 0.3448, 0.1194, 0.7125], ["O", 0.3205, 0.4314, 0.9823], ["O", 0.2327, 0.447, 0.6196], ["O", 0.7527, 0.5018, 0.6447], ["O", 0.8167, 0.0997, 0.7399], ["Mg", 0.1697, 0.6971, 0.528], ["Ti", 0.0529, 0.0955, 0.8683], ["N", 0.6063, 0.6302, 0.4689], ["O", 0.4936, 0.9491, 0.4922], ["N", 0.411, 0.0008, 0.8986], ["O", 0.5626, 0.9159, 0.5728], ["Ti", 0.6523, 0.7918, 0.5935], ["O", 0.4966, 0.6488, 0.9595], ["O", 0.2135, 0.7847, 0.6939], ["O", 0.0201, 0.3583, 0.555], ["Mg", 0.6609, 0.9665, 0.5163], ["O", 0.8129, 0.2922, 0.589], ["Mg", 0.5791, 0.4788, 0.74], ["O", 0.5624, 0.3655, 0.8158], ["Ti", 0.3954, 0.9048, 0.7799], ["O", 0.2888, 0.3049, 0.7836], ["Mg", 0.7035, 0.9953, 0.7776], ["O", 0.7189, 0.0916, 0.5537], ["O", 0.956, 0.7183, 0.856], ["O", 0.3698, 0.509, 0.8258], ["O", 0.5966, 0.0604, 0.6958], ["O", 0.3592, 0.6506, 0.6529], ["O", 0.6284, 0.7618, 0.651], ["N", 0.9559, 0.8936, 0.784], ["O", 0.0826, 0.8715, 0.6144], ["O", 0.2411, 0.5638, 0.7279], ["O", 0.7667, 0.2486, 0.6794], ["O", 0.4521, 0.2723, 0.948], ["Mg", 0.0165, 0.583, 0.8192], ["Ti", 0.2372, 0.4076, 0.8533], ["Ti", 0.3132, 0.5691, 0.5977], ["Ti", 0.6506, 0.2367, 0.834], ["O", 0.4845, 0.6474, 0.7389], ["O", 0.9743, 0.7531, 0.9498], ["Ti", 0.0901, 0.9472, 0.5633], ["O", 0.782, 1.0, 0.9467], ["O", 0.7642, 0.8185, 0.4953], ["O", 0.2454, 0.9928, 0.5568], ["Ti", 0.9875, 0.0259, 0.7444], ["Mg", 0.2654, 0.9577, 0.7002], ["Ti", 0.5666, 0.5431, 0.528], ["Mg", 0.3138, 0.4325, 0.5204], ["Ti", 0.5296, 0.5172, 0.8401], ["O", 0.9632, 0.4451, 0.4824], ["O", 0.8785, 0.4641, 0.8283], ["Ti", 0.6278, 0.7319, 0.7676], ["O", 0.4639, 0.1506, 0.6269], ["O", 0.7415, 0.7598, 0.8998], ["O", 0.9341, 0.9543, 0.6972], ["Ti", 0.3474, 0.1062, 0.8556], ["N", 0.5363, 0.3007, 0.7207], ["O", 0.0487, 0.1518, 0.8133], ["O", 0.6073, 0.1198, 0.9784], ["Mg", 0.3755, 0.8761, 0.5352], ["Mg", 0.3069, 0.0796, 0.6104], ["O", 0.7526, 0.0349, 0.6295], ["Mg", 0.2713, 0.2989, 0.9386], ["O", 0.7594, 0.557, 0.9508], ["Mg", 0.4397, 0.4792, 0.9392], ["Mg", 0.146, 0.5093, 0.6707], ["N", 0.955, 0.9716, 0.8756], ["O", 0.1732, 0.354, 0.7033]]}, "definitions": "The barrier for holes is the channel's valence edge less the insulator's, and that for electrons is the insulator's conduction edge less the channel's. By our own rule, the glass's valence edge passes over one filled level for every 20 anions, which in oxides usually puts it 0.2 to 0.7 eV under the highest, and with nitrogen can put it further. Its conduction edge passes over up to as many empty levels that are spread over fewer than ten atoms.", "run_times": ["r²SCAN and HSE06 on the channel's crystal in our DFT code (8 atoms): 227 s on 16 vCPUs (AMD EPYC).", "melt, quench and vibrations of the glass with PET-MAD, 6 runs (112 atoms): 2,342 to 2,683 s each on 4 vCPUs (AMD EPYC).", "r²SCAN relaxation of the glass in our DFT code, 6 runs (112 atoms): 168 to 383 s each on 16 vCPUs (AMD EPYC, Intel Xeon).", "levels of the glass in our DFT code, once with HSE06 and twice with dielectric-dependent PBE0, 6 runs (112 atoms): 329 to 801 s each on 16 vCPUs (AMD EPYC, Intel Xeon).", "melt and quench of the insulator on the channel with PET-MAD, 10 runs (244 atoms): 543 to 1,550 s each on 16 vCPUs (AMD EPYC, Intel Xeon).", "r²SCAN relaxation of the stack in our DFT code, 10 runs (244 atoms): 250 to 735 s each on 16 vCPUs (AMD EPYC, Intel Xeon)."]}